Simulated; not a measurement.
{"formula": "YPtSb", "space_group": "F-43m", "property": "second-order optical susceptibility", "method": {"name": "r²SCAN perturbation theory to third order, for the electrons at low frequency with the ions held", "program": "The DFT code, with our own scripts for the figures over directions", "known_error": "The error of these figures isn't known, since our tests against measurement counted no such run."}, "notes": ["The response has local fields but no excitons, and keeps r²SCAN's own gap, which is about 0.5 eV on its k-mesh, though a mesh can miss the band edges.", "A direction in square brackets is a lattice vector's.", "If spin–orbit coupling, which this response leaves out, makes the real gap narrower than r²SCAN's is without it, the electrons' response is probably larger, and if it closes or inverts the gap these values don't hold.", "The remaining notes are on the crystal's structure and ground state.", "The ground state's two gaps alone don't show whether spin–orbit coupling has inverted the bands.", "With spin–orbit coupling a gap in r²SCAN is usually too narrow, unless the bands are inverted, so it needn't be nearer the real one than the gap without."], "caution": "Some of these results are doubtful; see the notes after them.", "values": {"powder_d_pm_per_V": null, "largest_d_with_pump_and_harmonic_polarised_alike_pm_per_V": null}, "structure": {"cell": {"a": 6.585}, "sites": [["Y", "4a", 0, 0, 0], ["Pt", "4c", 0.25, 0.25, 0.25], ["Sb", "4b", 0.5, 0.5, 0.5]], "relaxed_in": "r²SCAN", "starting_structure": "a measured one from the Crystallography Open Database"}, "ground_state": {"method": "r²SCAN", "program": "dft", "energy_above_hull_meV_per_atom": 0, "magnetic_order": "none"}, "notes_on_the_results": {"notes": ["This run failed a check, so its figures are only in these notes, as calculated, and aren't given as values. In r²SCAN the least direct gap is only 0.46 eV, which is too small for us to rely on a response of third order.", "d = χ⁽²⁾/2 in pm/V, with x, y and z along a, b and c: d₁₄ = −1169, and symmetry gives the rest.", "Kurtz and Perry's root mean square over orientations, as for a powder, is 988 pm/V. With the pump and its harmonic polarised alike, d reaches 1350 pm/V, along [111].", "The electrons' refractive index at low frequency is 4.230. Miller's ratio, the powder's d over the cube of the mean susceptibility of 16.9, is 0.205 pm/V. The run bounds its own numerical error at 7.81 pm/V in an entry of d.", "The remaining notes are on the crystal's structure and ground state.", "Without spin–orbit coupling, a narrow gap in r²SCAN of a compound of Sb, Te, Hg or Tl can be too wide as well as too narrow."]}, "run_times": {"this_property": ["r²SCAN DFPT Raman tensors and χ⁽²⁾ with their ground state (3 atoms, 5×5×5 k-mesh, 9×9×9 k-mesh for the density and further k-points of its own for the field's response): 64 s on 16 vCPUs (AMD EPYC)."]}}